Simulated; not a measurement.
{"formula": "BaMgMo2O8", "space_group": "P-3m1", "property": "dielectric response", "method": {"name": "r²SCAN perturbation theory, at 0 K", "program": "dft"}, "notes": ["The indices and the reflectance, at normal incidence, hold well below the gap and above the vibrations, and the polarisability is by Clausius and Mossotti's relation. A single permittivity is a mean over directions, and the single index and the reflectance follow from the mean electronic permittivity. The principal indices are listed lowest first, and the birefringence is their spread.", "Tensors have x along a and y in the plane of a and b, and a Born tensor is that of the atom at its site's listed position, with a row for each direction of the field. An element's sites are numbered in the structure's order.", "The listed frequencies are harmonic, at Γ and transverse, with each degenerate set given once. Stability away from Γ wasn't calculated.", "The remaining notes are on the crystal's structure and ground state.", "In a wide-gap oxide of Ti, V, Nb, Ta, Mo or W, the gap in r²SCAN is typically 0 to 15% below the measured edge of absorption, by our tests."], "caution": "Some of these results are doubtful; see the notes after them.", "values": {"static_permittivity": null, "electronic_permittivity": 2.95, "ionic_permittivity": null, "refractive_index": 1.72, "principal_refractive_indices": [1.664, 1.746, 1.746], "birefringence": 0.081, "reflectance_below_the_gap": 0.07, "electronic_polarisability_Å3_per_formula_unit": 19.0, "static_permittivity_tensor": null, "electronic_permittivity_tensor": [[3.05, 0, 0], [0, 3.05, 0], [0, 0, 2.77]], "born_charges_e": [{"site": "Ba", "mean": 2.67, "tensor": [[2.84, 0, 0], [0, 2.84, 0], [0, 0, 2.33]]}, {"site": "Mg", "mean": 2.97, "tensor": [[2.96, 0, 0], [0, 2.96, 0], [0, 0, 2.98]]}, {"site": "Mo", "mean": 3.6, "tensor": [[3.82, 0, 0], [0, 3.82, 0], [0, 0, 3.15]]}, {"site": "O1", "mean": -1.27, "tensor": [[-0.86, 0, 0], [0, -0.86, 0], [0, 0, -2.1]]}, {"site": "O2", "mean": -1.72, "tensor": [[-2.55, 1.03, 0.42], [1.03, -1.36, -0.24], [0.45, -0.26, -1.24]]}], "infrared_active_frequencies_cm-1": [28, 135, 143, 283, 313, 322, 366, 402, 860, 869, 959], "permittivity_that_each_adds": null, "other_optical_frequencies_cm-1": [60, 97, 117, 136, 143, 339, 359, 381, 837, 895, 967], "highest_polar_longitudinal_frequency_cm-1": 964}, "structure": {"cell": {"a": 5.715, "c": 7.141}, "sites": [["Ba", "1a", 0, 0, 0], ["Mg", "1b", 0, 0, 0.5], ["Mo", "2d", "1/3", "2/3", 0.247], ["O", "2d", "1/3", "2/3", 0.0018], ["O", "6i", 0.1626, 0.8374, 0.3199]], "relaxed_in": "r²SCAN", "starting_structure": "a calculated one from the Alexandria database"}, "ground_state": {"method": "r²SCAN", "program": "dft", "energy_above_hull_meV_per_atom": 19, "magnetic_order": "none"}, "notes_on_the_results": {"notes": ["The static permittivity is too unsure to count as a result. It rests on a polar vibration so soft, at 28 cm⁻¹, that a small error in the forces would change it by more than a fifth. As calculated, the static permittivity would be 20.5 in the plane of a and b and 5.25 along c, with a mean of 15.4. The polar vibrations' mean frequency, weighted by what each adds and taken over inverse squares, is only roughly 32 cm⁻¹.", "The lowest optical vibration's kinetic energy is 52% Ba and 37% O, and the highest one's 99% O.", "The structure's symmetry forbids piezoelectricity."], "on_the_method": {"known_error": "In our tests against measurements, in r²SCAN, electronic permittivities under 5, in transition metals' compounds, were typically 10% off (4 crystals)."}}, "run_times": {"this_property": ["r²SCAN DFPT Γ-point phonons, permittivity and Born charges with their ground state (12 atoms, 4×4×4 k-mesh, further k-points of its own for the field's response): 20 s on 16 vCPUs (AMD EPYC)."]}}